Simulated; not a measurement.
{"formula": "Ta3SiTe6", "space_group": "Pnma", "property": "one free layer's structure and bands, and the energy to peel it off the crystal", "method": {"name": "r²SCAN+rVV10", "program": "dft", "known_error": "In our tests its exfoliation energies lay within the wide scatter of measurements for three crystals and 35% under the one measurement for a fourth, and of gapless layers only graphene has been compared, whose work function it put 0.3 eV too low."}, "notes": ["The layer's values leave out spin–orbit coupling.", "The shortest contact between the crystal's layers is Te–Te.", "The layer was relaxed with about 14 Å of vacuum between its images, keeping its symmetry, and wasn't tested for distortions or unstable vibrations. Its cell is converged to about 0.3% by its stress, with any steps made between relaxations in fixed cells.", "The space group and the ground state are the bulk crystal's, as are the sizes of the errors in the later notes, though their warnings about the method hold for the layer too."], "values": {"exfoliation_energy_meV_per_Å2": 23.2, "exfoliation_energy_meV_per_atom": 85, "layer_band_gap_eV": 0.0, "layer_states_at_fermi_level_per_eV_per_atom": 0.4, "layer_work_function_eV": 4.78, "layer_magnetic_order": "none", "layer_thickness_between_outermost_nuclei_Å": 3.79, "layer_strain_when_freed_percent": 0.0, "layer_spacing_in_the_crystal_Å": 7.11, "shortest_contact_between_layers_Å": 3.95}, "structure": {"free_layer": {"layer_group_in_its_standard_setting": "pb2_1m", "cell": {"a": 6.366, "b": 11.506, "gamma": 90.0}, "columns": ["element", "x", "y", "height_Å"], "atoms": [["Ta", 0.0582, 0.9376, 0.0], ["Ta", 0.2516, 0.4131, 0.0], ["Ta", 0.2865, 0.7183, 0.0], ["Ta", 0.5582, 0.0624, 0.0], ["Ta", 0.7516, 0.5869, 0.0], ["Ta", 0.7865, 0.2817, 0.0], ["Si", 0.1645, 0.1746, 0.0], ["Si", 0.6645, 0.8254, 0.0], ["Te", 0.4351, 0.5683, -1.895], ["Te", 0.9351, 0.4317, -1.895], ["Te", 0.3867, 0.9067, -1.871], ["Te", 0.8867, 0.0933, -1.871], ["Te", 0.4425, 0.2523, -1.813], ["Te", 0.9425, 0.7477, -1.813], ["Te", 0.4425, 0.2523, 1.813], ["Te", 0.9425, 0.7477, 1.813], ["Te", 0.3867, 0.9067, 1.871], ["Te", 0.8867, 0.0933, 1.871], ["Te", 0.4351, 0.5683, 1.895], ["Te", 0.9351, 0.4317, 1.895]], "relaxed_in": "r²SCAN+rVV10"}, "bulk_crystal": {"cell": {"a": 6.366, "b": 14.222, "c": 11.506}, "sites": [["Ta", "4c", 0.0303, 0.25, 0.188], ["Ta", "4c", 0.3056, 0.25, 0.5316], ["Ta", "4c", 0.3339, 0.25, 0.8358], ["Si", "4c", 0.4252, 0.25, 0.0751], ["Te", "8d", 0.1476, 0.1223, 0.998], ["Te", "8d", 0.153, 0.1171, 0.6816], ["Te", "8d", 0.2018, 0.1185, 0.3437]], "relaxed_in": "r²SCAN+rVV10", "starting_structure": "a calculated one from the Materials Project"}}, "ground_state": {"method": "r²SCAN+rVV10", "program": "dft", "energy_above_hull_meV_per_atom": 0, "magnetic_order": "none"}, "notes_on_the_results": {"notes": ["The remaining notes are on the crystal's structure and ground state.", "The ground state's Fermi level lies about 0.6 eV below a gap of about 0.3 eV, with 4 holes between them for every 40 atoms."]}, "run_times": {"this_property": ["r²SCAN+rVV10 single point, 12 runs: from 25 s (20 atoms, 45 k-points, cell with vacuum) to 6.1 min (40 atoms, 225 k-points) on 16 vCPUs (Intel Xeon), summing to 29 min.", "r²SCAN+rVV10 relaxation in a fixed cell, 3 runs (20 atoms, 45 k-points, cell with vacuum): from 47 s (4 steps) to 65 s (5 steps) on 16 vCPUs (Intel Xeon), summing to 2.9 min.", "r²SCAN+rVV10 single point with band energies (20 atoms, 45 k-points, bands at 67 k-points, cell with vacuum): 2.7 min on 16 vCPUs (Intel Xeon).", "Together these used 9.2 vCPU-hours."]}}